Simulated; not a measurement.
{"formula": "SrYCoO4", "space_group": "I4mm", "property": "piezoelectric response", "method": {"name": "r²SCAN+U (U = 2.3 eV on Co), from the Berry phases and stresses of strained cells, the Born charges and the vibrations at Γ, at 0 K", "program": "dft", "known_error": "In our tests of r²SCAN on three crystals like wurtzite, d₃₃ was 2 to 20% from the measured one, and a soft crystal's coefficients, or those whose electrons' and atoms' parts largely cancel, can be much further off."}, "notes": ["The coefficients are the independent ones of one domain, in Voigt's notation, with x along a and y in the plane of a and b. e is for a held strain, and d for a free crystal. Both change sign in the inverted crystal.", "The remaining notes are on the crystal's structure and ground state.", "In a compound of low-spin Fe, Co or Ni without moments, the gap in r²SCAN+U can be too wide as well as too narrow."], "values": {"largest_longitudinal_e_C_per_m2": 0.61, "largest_longitudinal_d_pC_per_N": 2.5, "largest_shear_d_pC_per_N": 6.2, "size_of_hydrostatic_d_pC_per_N": 0.1, "largest_longitudinal_g_mV_m_per_N": 20.7, "largest_thickness_coupling_k2_percent": 0.9, "largest_shear_thickness_coupling_k2_percent": 1.6, "largest_clamped_film_e31f_C_per_m2": 0.82, "largest_harvesting_figure_GPa": 3.4, "e_C_per_m2": {"e15": 0.59, "e31": 0.31, "e33": -0.61}, "d_pC_per_N": {"d15": 6.2, "d31": 1.3, "d33": -2.5}, "elastic_constants_GPa": {"C11": 363, "C12": 50.9, "C13": 93.7, "C33": 344, "C44": 95.0, "C66": 83.0}}, "structure": {"cell": {"a": 3.73, "c": 11.929}, "sites": [["Sr", "2a", 0, 0, 0], ["Y", "2a", 0, 0, 0.28], ["Co", "2a", 0, 0, 0.6398], ["O", "2a", 0, 0, 0.4699], ["O", "2a", 0, 0, 0.8018], ["O", "4b", 0, 0.5, 0.1554]], "relaxed_in": "r²SCAN+U (U = 2.3 eV on Co)", "starting_structure": "a calculated one from the Materials Project"}, "ground_state": {"method": "r²SCAN+U", "program": "dft", "energy_above_hull_meV_per_atom": 54, "magnetic_order": "none"}, "notes_on_the_results": {"notes": ["The longitudinal e is largest in size along c, at −0.61 C/m². Of that, −0.22 comes from the electrons with the atoms held, and −0.39 from the atoms' shifts, to which the vibration at 393 cm⁻¹ (71% O and 24% Co, by kinetic energy) gives −0.25.", "A plate's most nearly longitudinal thickness vibration has a coupling k² of up to 0.9%, with the plate's normal along c. Along it, the static permittivity with the cell held is 13.3, and the stiffness against stretching is 344 GPa. A shear thickness vibration's k² is up to 1.6%, with the normal along any direction normal to c. Its motion is along (x, y, z) = (0.00, 0.00, 1.00) if the normal lies along x, with an e of 0.59 C/m² in size and a stiffness at zero field of 95.0 GPa. The static permittivity along that normal is 25.2.", "In a film that its substrate holds in the plane, the transverse coefficient e₃₁,f, which is the charge on its faces for a stretch in the plane, is up to 0.82 C/m² in size, with the film's normal along (x, y, z) = (0.87, 0.00, 0.50). With that normal, e₃₁,f is −0.82 C/m² for a stretch along (x, y, z) = (−0.50, 0.00, 0.87), against +0.05 for one across that. Of the −0.82, −0.02 comes from the electrons with the atoms held, and −0.80 from the atoms' shifts, to which the vibration at 157 cm⁻¹ (53% Sr, 27% O and 19% Co, by kinetic energy) gives −0.50. The harvesting figure e₃₁,f²/ε is up to 3.4 GPa, with the normal along (x, y, z) = (0.85, 0.00, 0.53), where e₃₁,f is 0.81 C/m² in size and the film's relative permittivity is 21.9.", "In size, the largest longitudinal d is 2.5 pC/N, along any direction 60° from c. The largest voltage coefficient g of a plate with electrodes on its faces, which is d over the free crystal's permittivity, both along its normal, is 20.7 mV m/N, along c. The largest shear coefficient of any cut is 6.2 pC/N in size, with the field along any direction normal to c, and the shear in a plane that contains the field. The hydrostatic coefficient, which is the polarisation that an equal pressure on all sides gives, is 0.1 pC/N in size. For a field along the polar axis, in whichever sense gives the larger result, the least of the three principal strain coefficients is −1.3 pC/N."]}, "run_times": {"this_property": ["r²SCAN+U DFPT Γ-point phonons, permittivity and Born charges with their ground state (7 atoms, 200 k-points, 11×11×11 k-mesh for the density and further k-points of its own for the field's response): 79 s on 16 vCPUs (Intel Xeon).", "r²SCAN+U single point with Berry-phase polarisation, 5 runs (7 atoms, 9×9×9 k-mesh): 22 to 46 s each on 4 vCPUs (Intel Xeon), summing to 2.8 min.", "Together these used 32 vCPU-minutes."]}}